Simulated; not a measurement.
{"formula": "Gd2YMg3AuGa2", "space_group": "Amm2", "property": "Bader charges", "method": {"name": "r²SCAN, with Bader's analysis of the density", "program": "our DFT code", "known_error": "In our tests on over 100 crystals, our DFT code's and VASP's mean charges of an element differed by 0.01 e in the median, and by about 0.3 e at most, in perchlorates, where our DFT code's match a calculation with all the electrons."}, "notes": ["A Bader charge is not an oxidation state: in a salt it's usually smaller, and in an alloy it also counts how the atoms share the space.", "Our own script averages the atoms' charges, and gives any maximum of the density on a bond between two like atoms of a non-metal or metalloid to those atoms.", "Electrons between the atoms, as in an electride, count as an atom's unless the density has a maximum there.", "The values leave out spin–orbit coupling.", "The remaining notes are on the crystal's structure and ground state.", "r²SCAN can choose the wrong magnetic order in a metal."], "values": {"mean_charges_e": {"Gd": 1.35, "Y": 1.55, "Mg": 1.38, "Au": -3.36, "Ga": -2.51}, "mean_basin_volumes_Å3": {"Gd": 20.7, "Y": 18.0, "Mg": 8.0, "Au": 45.8, "Ga": 37.9}}, "structure": {"cell": {"a": 4.372, "b": 12.725, "c": 7.379}, "sites": [["Gd", "4d", 0, 0.2092, 0], ["Y", "2a", 0, 0, 0.3742], ["Mg", "2b", 0.5, 0, 0.0334], ["Mg", "4e", 0.5, 0.1213, 0.6691], ["Au", "2a", 0, 0, 0.7882], ["Ga", "4e", 0.5, 0.1657, 0.2913]], "relaxed_in": "r²SCAN", "starting_structure": "a calculated one from the Open Quantum Materials Database"}, "ground_state": {"method": "r²SCAN", "program": "our DFT code", "energy_above_hull_meV_per_atom": 0, "magnetic_order": "antiferromagnetic"}, "run_times": {"this_property": ["Our DFT code, r²SCAN single point with Bader charges (18 atoms, 240 k-points, spin-polarised): 2.1 min on 16 vCPUs (Intel Xeon)."]}}